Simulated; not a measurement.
{"formula": "TlBa2PuO6", "space_group": "C2/m", "property": "band gap", "method": {"name": "HSE06, without phonons or spin–orbit coupling", "program": "dft", "known_error": "We have no test on such magnets, and in our tests on four magnetic dioxides of actinides HSE06 missed the measured gap by 0.3 eV on average."}, "notes": ["Whether the gap is direct is judged in the zone of the magnetic cell, which is twice as large as the crystal's primitive cell and folds its bands.", "Spin–orbit coupling, which is left out, splits a partly filled f shell, and may change this gap markedly.", "The remaining notes are on the crystal's structure and ground state.", "A partly filled 5f shell has several states in r²SCAN, and a calculation can end in one that is up to 0.1 eV per atom above the lowest, with another gap and another ranking of the magnetic orders.", "r²SCAN puts the filled 5f levels of plutonium too high and the empty ones too low, so the real gap may be much wider than r²SCAN's, as it was by 1.5 to 2 eV in our tests of three dioxides.", "r²SCAN can choose the wrong magnetic order, or give one to a crystal that really has none."], "caution": "The crystal's structure or ground state is in some doubt; see the notes after the results.", "structure": {"cell": {"a": 10.807, "b": 6.184, "c": 6.459, "beta": 123.14}, "sites": [["Tl", "2a", 0, 0, 0], ["Ba", "4i", 0.2467, 0, 0.7319], ["Pu", "2d", 0, 0.5, 0.5], ["O", "4i", 0.299, 0, 0.1868], ["O", "8j", 0.069, 0.2738, 0.3617]], "relaxed_in": "r²SCAN", "starting_structure": "a calculated one from the Alexandria database"}, "values": {"band_gap_eV": 2.07, "gap_type": "indirect", "least_direct_gap_eV": 2.25, "band_gap_with_spin_orbit_eV": null}, "ground_state": {"method": "r²SCAN", "program": "dft", "energy_above_hull_meV_per_atom": 34, "band_gap_eV": 1.3, "band_gap_with_spin_orbit_eV": 1.07, "magnetic_order": "antiferromagnetic"}, "notes_on_the_results": {"notes": ["HSE06 with spin–orbit coupling isn't set up here for magnets. The change that the coupling makes in r²SCAN would leave a gap of 1.84 eV, but what it does to this partly filled shell there needn't hold in HSE06.", "The remaining notes are on the crystal's structure and ground state.", "The ground state's moments on plutonium are the spins alone, without the orbital moments that spin–orbit coupling brings. The real moments on plutonium, and their order, may be quite different, or they may vanish."]}, "run_times": {"this_property": ["HSE06 single point with band energies, 2 runs (20 atoms, 24 k-points, bands at 4 k-points, spin-polarised): 6.9 to 12 min each on 16 vCPUs.", "PBEsol+U single point, 2 runs (20 atoms, 9 k-points, spin-polarised): 22 to 25 s each on 4 vCPUs (Intel Xeon).", "PBEsol+U search for the lowest filling of the orbitals (20 atoms, 9 k-points, spin-polarised, light settings): 22 s on 4 vCPUs (Intel Xeon).", "Together these used 5.0 vCPU-hours."]}}